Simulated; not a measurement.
{"film": "amorphous In–Si oxide (In:Si = 14:1)", "atoms_in_a_cell": {"In": 56, "Si": 4, "O": 92}, "method": "Plane-wave PAW calculations in our DFT code, on periodic amorphous cells of 52 to 72 metal atoms, which a learned potential quenched and r²SCAN relaxed. The other methods are single points there, and the nuclei are at rest. DD-PBE0 has 1/ε∞ of exact exchange, and HISS is a double range-separated hybrid. DD-RSH-CAM has Thomas and Fermi's range here, counting any filled outer d shells, which isn't fitted to ε(q) as the published method's is. In the gaps that share is 0.252 and that range 1.27 Å⁻¹, while for ε∞ DD-PBE0's share is 1.11 over r²SCAN's ε∞ of the cell. The structures are from the one k-point (¼, ¼, ¼), and the levels and masses from a 2×2×2 mesh that includes Γ. Permittivities are by perturbation theory, with the field on a shifted 2×2×2 mesh in r²SCAN, and at that one k-point in DD-PBE0, which lowered a hybrid's ε∞ by 1% in a cell of InGaZnO₄. The middle of the smooth cutoff is at 540 eV, or 510 in the hybrids and 570 in TASK, and the ageing's trials were at 330.", "film's_making": "The film is modelled by 6 cubic and periodic cells of 152 atoms, with no surface and no hydrogen of their own. They're fully oxidised (In at +3, Si at +4), so no cation dopes them, and they have no carriers. A learned potential cooled each from a melt, at 30 K/ps from 1,900 to 700 K, at no pressure. Its cations began mixed at random, and cells so small can't show whether they would separate. 1 more of this film's cells was dropped for beginning to crystallise. r²SCAN relaxed the cells to zero pressure, though a cube keeps a shear stress, mostly of 1 to 2 GPa, and aged them: it put a vacancy (neutral, and +2) or a proton at each O, or a hydride beside each metal atom, relaxed, undid that and relaxed again, and kept forms that were over 0.04 eV lower with no O–O or metal–metal bond. A wider search can still find lower ones. A sputtered or ALD film isn't made so, and its structure may differ.", "definitions": "The gap is from the highest filled level to the lowest empty one. The former is a localised tail state, so it isn't a Tauc gap. An edge's zero is the electrostatic potential within 0.5 Å of the O nuclei, less the free atom's, as a mean. It depends on the PAW datasets, so only changes between films in one method mean anything. Those aren't band offsets, since the zero moves with O's neighbours, as a core level does. The mass is the mean of three at the conduction band's minimum, with no carriers. The ions' part is harmonic and at fixed strain, and one soft mode can raise it greatly, so a film's is its cells' median. A metal atom is bonded to each O within 2.65 Å for In and 2.15 Å for Si. The number of atoms that a state is spread over is the inverse of the sum of their shares' squares. Bragg strength is the mean of the three largest |⟨exp(ik·r)⟩|², and crystal-like atoms are counted by Steinhardt's q₆, each for the more ordered of the cations and the anions. A cell that passed 0.35 or 25% was dropped.", "known_errors": "The following tests are of the same methods in amorphous In–Ga–Zn oxides, and not in this film. In one cell of InGaZnO₄, Γ alone gave gaps within 0.05 eV (1.1%) of this mesh's in r²SCAN, TASK, HSE06, PBE0, DD-RSH-CAM and G₀W₀, and finer meshes raised r²SCAN's ε∞ by 0.4%. G₀W₀'s gap there, at Γ, was 21% wider from HSE06 than from r²SCAN. Before any ageing, eight cells of InGaZnO₄ that were three times as large had mean gaps at Γ 11 ± 4% narrower in r²SCAN and 7 ± 2% in HSE06 than eight of 168 atoms (with standard errors). So the gap isn't converged in size, probably since a larger cell holds a deeper tail state. In r²SCAN those cells were 1.3 ± 0.8% denser, and their mean bonds 0.1 to 0.2% longer. For ten cells drawn at random across the films, r²SCAN in VASP (at 600 eV, with its own PAW datasets) gave gaps at Γ 1.2 to 2.7% narrower than our DFT code's, and pressures of 0.8 to 1.1 GPa, which our DFT code's stiffnesses turn into 0.8 to 1.2% more volume. With harder datasets, at 750 eV and Γ alone, one of them had −0.6 GPa.", "lab_check": "Measured amorphous oxides with Sn, Si or Mg were compared with the nearest of our films, or with a mean of two. Films with W, Al, Hf or any other added cation weren't checked, nor were any masses, edges or permittivities. Four densities, of In–Si and In–Sn oxides, were 7.2% off in r²SCAN (root mean square), and their changes by 60% of the measured ones, which misses our bars of 5 and 50%. In–Si's three were 5 to 9% too high and In–Sn's 4% too low, but they were measured in different ways. With no bar set, ours were 16 and 21% denser than an ALD Sn–Zn oxide and SnO₂ from solution. The peaks of nine In–O, Sn–O and Zn–O bond lengths were 0.8% off (root mean square), within our bar of 2%. Against six measured gaps of oxides with Sn or Mg, HSE06's were 17 to 45% too narrow (31% on average), which misses our bar of 15%, r²SCAN's 63% and TASK's 36%, while DD-RSH-CAM's were on average 18% too wide. HISS's and DD-PBE0's were 12 and 15% off, either way (root mean squares). No method gave the changes from film to film better than guessing none, though the papers' ways of reading a gap differ by about as much as their films do. A measured gap is an extrapolated onset, which leaves out the tail states that set these.", "cell": 2, "structure_in_r²SCAN": {"cube's_side_Å": 12.6, "positions_Å": ["In 8.168 11.613 7.354", "In 0.708 6.766 3.212", "In 4.593 0.833 11.179", "In 4.607 10.946 8.832", "In 0.485 3.450 1.490", "In 8.745 9.964 4.594", "In 6.744 11.626 0.316", "In 12.455 1.166 7.394", "In 2.377 8.425 9.531", "In 7.392 8.643 1.679", "In 11.940 2.267 10.405", "In 3.744 3.580 12.138", "In 10.816 11.380 9.184", "In 1.430 0.896 4.222", "In 11.062 2.421 3.884", "In 3.370 11.846 1.378", "In 12.426 12.260 1.658", "In 0.960 4.576 5.494", "In 5.705 6.181 0.312", "In 4.474 2.113 2.689", "In 5.700 1.621 7.675", "In 7.892 9.910 10.060", "In 1.465 10.806 7.383", "In 3.147 5.120 2.281", "In 9.225 8.003 7.781", "In 11.047 8.942 2.832", "In 10.169 10.459 12.357", "In 5.613 7.291 9.043", "In 3.738 4.671 8.839", "In 8.901 2.154 7.667", "In 3.821 3.282 5.790", "In 6.860 2.384 0.779", "In 9.094 12.283 2.519", "In 4.550 9.392 11.853", "In 9.058 6.884 4.636", "In 1.925 6.344 11.717", "In 6.303 4.947 3.604", "In 12.411 7.952 6.435", "In 7.250 4.838 6.811", "In 5.944 8.191 5.383", "In 2.591 1.535 8.891", "In 1.117 11.788 10.835", "In 7.421 2.015 4.679", "In 1.121 9.281 0.798", "In 9.305 5.074 1.524", "In 4.175 8.216 2.615", "In 10.552 4.473 6.711", "In 6.604 4.128 10.337", "In 8.364 0.842 10.406", "In 11.491 8.133 10.256", "In 3.009 7.271 6.338", "In 1.880 10.007 4.041", "In 11.559 11.461 5.262", "In 8.410 6.928 11.255", "In 0.516 4.934 9.129", "In 10.335 2.184 0.454", "Si 5.960 11.808 3.599", "Si 9.815 4.911 9.789", "Si 4.011 11.859 5.791", "Si 11.773 6.490 0.533", "O 5.164 11.113 4.859", "O 5.823 0.811 3.793", "O 5.954 3.208 6.008", "O 1.740 8.494 7.526", "O 8.444 10.435 1.154", "O 0.102 1.644 2.650", "O 1.123 6.768 5.259", "O 9.550 11.278 5.928", "O 0.781 2.728 8.837", "O 10.368 5.988 12.537", "O 6.612 9.945 11.678", "O 4.576 0.406 9.099", "O 7.989 8.570 5.935", "O 3.595 6.673 9.313", "O 5.974 5.117 8.486", "O 6.127 8.668 3.407", "O 4.519 9.114 9.780", "O 11.677 10.139 1.117", "O 10.928 2.502 7.531", "O 0.537 8.820 2.876", "O 6.294 6.432 10.916", "O 6.655 0.725 11.523", "O 6.547 6.114 5.285", "O 2.610 3.363 1.253", "O 0.468 9.915 5.662", "O 8.648 3.336 0.650", "O 7.611 7.956 9.159", "O 9.273 10.074 8.463", "O 7.790 6.771 0.730", "O 11.989 11.610 7.426", "O 3.644 5.630 0.024", "O 4.376 11.492 12.173", "O 6.672 11.050 8.659", "O 4.919 7.840 7.083", "O 4.417 0.748 6.204", "O 8.971 8.419 3.106", "O 4.750 1.736 0.598", "O 12.427 5.389 7.245", "O 2.938 5.141 6.660", "O 12.373 2.307 12.439", "O 10.014 6.542 9.672", "O 10.405 10.867 3.517", "O 0.523 11.624 3.476", "O 2.446 7.081 2.060", "O 1.745 0.313 7.486", "O 3.863 2.839 7.859", "O 10.528 0.125 0.989", "O 9.321 0.301 8.598", "O 11.557 4.116 4.941", "O 5.088 6.075 2.382", "O 11.458 6.818 2.123", "O 2.950 0.736 2.714", "O 0.430 5.431 0.417", "O 9.265 1.389 3.789", "O 2.877 9.916 2.057", "O 11.888 10.244 10.676", "O 6.573 3.054 2.846", "O 4.166 3.896 3.782", "O 9.925 2.001 10.991", "O 4.613 3.086 10.347", "O 1.874 2.651 5.368", "O 11.285 8.320 8.100", "O 1.362 11.495 0.332", "O 10.915 7.963 4.871", "O 2.602 11.800 4.990", "O 5.983 4.093 12.437", "O 2.162 4.579 10.415", "O 3.712 10.800 7.005", "O 2.478 0.888 10.876", "O 8.425 5.404 3.344", "O 11.312 4.327 10.094", "O 5.327 8.297 0.814", "O 7.656 0.564 1.350", "O 7.522 11.414 3.764", "O 12.359 7.820 12.384", "O 9.542 8.719 11.244", "O 0.728 6.988 9.992", "O 2.491 8.535 11.807", "O 3.450 8.486 4.626", "O 12.241 0.283 9.843", "O 10.951 3.631 2.021", "O 9.192 4.294 8.415", "O 9.133 11.517 10.912", "O 1.216 4.738 3.252", "O 8.623 3.429 5.941", "O 2.164 10.594 9.437", "O 7.223 2.341 9.092", "O 9.159 6.167 6.602", "O 7.426 0.878 6.592", "O 8.565 4.785 10.833", "O 5.414 11.377 2.122", "O 12.087 0.931 5.269"], "greatest_shear_stress_from_being_held_cubic_GPa": 1.6}, "network_in_r²SCAN": {"percent_of_atoms_by_their_number_of_bonds": {"In": {"5": 41, "6": 57, "7": 2}, "Si": {"4": 100}, "O": {"2": 1, "3": 39, "4": 60}}, "bonds'_quartiles_Å": {"In–O": [2.117, 2.17, 2.235], "Si–O": [1.621, 1.634, 1.646]}, "percent_of_linked_polyhedra_that_share": {"a corner": 69, "an edge": 30, "a face": 1}, "radius_of_a_cell's_widest_void_to_the_nuclei_Å": 2.3, "Bragg_strength": 0.18, "percent_of_crystal-like_atoms": 2, "mean_Bader_charges_e": {"In": 1.94, "Si": 3.31, "O": -1.32}}, "edge_states_in_HSE06": {"highest_filled": {"atoms_that_it_is_spread_over": 12, "percent_on": {"In": 6, "Si": 0, "O": 94}}, "lowest_empty": {"atoms_that_it_is_spread_over": 136, "percent_on": {"In": 47, "Si": 1, "O": 52}}}, "warnings_on_these_values": ["permittivities: soft_polar_mode", "DD-PBE0's ε∞: coarse_field_mesh"], "values": {"gap, in eV": {"r²SCAN": 1.2, "TASK": 2.11, "HSE06": 2.15, "HISS": 3.07, "DD-PBE0": 2.86, "DD-RSH-CAM": 3.53}, "valence edge against a reference at the O atoms, in eV": {"r²SCAN": -10.5, "TASK": -11.06, "HSE06": -11.22, "HISS": -12.24, "DD-PBE0": -11.64, "DD-RSH-CAM": -12.34}, "conduction edge against a reference at the O atoms, in eV": {"r²SCAN": -9.3, "TASK": -8.94, "HSE06": -9.07, "HISS": -9.17, "DD-PBE0": -8.78, "DD-RSH-CAM": -8.81}, "electron's effective mass, in m₀": {"r²SCAN": 0.205, "TASK": 0.252, "HSE06": 0.225}, "optical permittivity ε∞": {"r²SCAN": 4.4, "DD-PBE0": 3.97}, "ions' part of the static permittivity": {"r²SCAN": 11.4}, "density, in g/cm³": {"r²SCAN": 6.65}, "mean In–O bond, in Å": {"r²SCAN": 2.189}, "mean Si–O bond, in Å": {"r²SCAN": 1.633}, "mean number of bonds of In": {"r²SCAN": 5.61}, "mean number of bonds of Si": {"r²SCAN": 4.0}, "mean number of bonds of O": {"r²SCAN": 3.59}}, "ageing_in_r²SCAN": {"trials": 336, "distinct_lower_forms_found,_summed_over_their_rounds": 0, "lower_forms_taken": 0, "each_cell's_fall_in_energy_eV": [0.0], "like_trials_afterwards_at_random_sites": 24, "falls_of_over_0.04_eV_in_those": []}, "note_on_the_runs": "A run of the ageing, or of its test, holds up to about 50 relaxations, of which only the longest gives the steps and atoms below. A figure in a warning there is one run's.", "run_times": ["anneals by molecular dynamics, and relaxations with a learned potential, and not DFT, 3 runs (152 atoms): 90 to 925 s each on one shared H100.", "r²SCAN relaxation of the atoms and the volume, in our DFT code (152 atoms): 36 s on 16 vCPUs (AMD EPYC).", "rough r²SCAN relaxations that age the cell, in our DFT code, 112 runs (151 to 153 atoms): 199 to 975 s each on 8 vCPUs (AMD EPYC, Intel Xeon).", "permittivities by perturbation theory, in r²SCAN and then DD-PBE0, in our DFT code (152 atoms): 73 s on one H100.", "single points in r²SCAN, TASK, HSE06, HISS, DD-PBE0, DD-RSH-CAM, with the search for lower states, in our DFT code (152 atoms): 5,191 s on 32 vCPUs (AMD EPYC).", "effective masses by perturbation theory, in r²SCAN, TASK and HSE06, in our DFT code (152 atoms): 453 s on 32 vCPUs (AMD EPYC).", "r²SCAN relaxations that test the cell's ageing, in our DFT code (151 atoms): 1,964 s on 16 vCPUs (Intel Xeon)."]}